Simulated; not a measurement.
{"formula": "BaBeF4", "space_group": "Pnma", "property": "lattice thermal conductivity", "of": {"temperature_K": 300}, "method": {"name": "the phonons' Boltzmann equation with three-phonon, four-phonon and isotope scattering, and wave-like tunnelling between branches, on forces from r²SCAN", "program": "The DFT code, phono3py 4.13 and FourPhonon 1.3, with our own scripts for the force constants", "known_error": "In our tests near 300 K, some in PBEsol, crystals that were too anharmonic for this method or had imaginary modes came out at 0.3 to 4 times the measured value."}, "notes": ["An element's sites are numbered in the order in which the structure lists them.", "Wavevectors q are in the reciprocal axes of the conventional cell.", "The remaining notes are on the crystal's structure and ground state.", "The gap of a halide in r²SCAN is typically 25 to 35% too narrow, by our tests."], "caution": "Some of these results are doubtful; see the notes after them.", "structure": {"cell": {"a": 8.874, "b": 5.261, "c": 7.042}, "sites": [["Ba", "4c", 0.1874, 0.25, 0.1544], ["Be", "4c", 0.0539, 0.25, 0.6937], ["F", "4c", 0.1738, 0.25, 0.5361], ["F", "4c", 0.389, 0.25, 0.8715], ["F", "8d", 0.08, 0.0121, 0.8211]], "relaxed_in": "r²SCAN", "starting_structure": "a measured one from the Crystallography Open Database"}, "values": {"conductivity_W_per_m_K": null}, "ground_state": {"method": "r²SCAN", "program": "dft", "energy_above_hull_meV_per_atom": 0, "magnetic_order": "none"}, "notes_on_the_results": {"notes": ["The conductivity isn't settled, since at 300 K the calculated widths of its phonons are on average 13.3% of their frequencies, and we trust this perturbation theory only up to 8%. Without four-phonon scattering, whose calculated rates are unsure once they are so high, the mean width would be 8.0%. The fitted force constants give no imaginary phonon.", "The solution itself came to 0.72 W/(m K), as a mean over directions. That and the figures below may be far off, and count as no values. In our tests, crystals that were too anharmonic mostly came out at 0.4 to 0.9 times their measured conductivities, but CuI at 4 times. The force constants were fitted to the forces in 58 randomly displaced supercells, with Born charges found by perturbation theory with r²SCAN.", "By direction, the solution came to 0.67 W/(m K) along a, 0.81 along b and 0.67 along c.", "The heat capacity is 2.38 MJ/(m³ K). In displacements as large as classical thermal motion's, the cubic forces are 18% of the harmonic ones. The strongest bonds set that figure, which says little of a loosely held atom. Over all the modes, most of which carry little heat, the phonons' widths are on average 13.3% of their frequencies, and would be 8.0% without four-phonon scattering. Four-phonon collisions make 31% of the scattering of those that carry the heat.", "Half of the heat is carried by phonons below 82 cm⁻¹, and nine tenths below 377, in a spectrum that reaches 949 and whose widest gap runs from 574 to 777. Half is carried by free paths of over 0.60 nm, in modes that hold 5.9% of the heat capacity. Half is carried by phonons that are faster than 1.7 km/s, and half by those that live longer than 0.43 ps. These medians follow whichever modes still carry the heat, so more scattering can raise them.", "By frequency, in steps of 100 cm⁻¹ from zero, the shares of the heat are 55, 23, 9, 6, 2, 0, 0 and 1%, with 4% above 800. By branch, counted from the lowest at each wavevector, the first 6 carry 6, 18, 3, 7, 3 and 2%, and the other 66 together 60%.", "These are the 8 modes with the largest shares of the heat on this mesh of 315 wavevectors, each with its number of equivalent wavevectors, its frequency, speed and lifetime, and their joint share: branch 2 at q = (1/5, 0, 1/7), ×4, 27 cm⁻¹, 2.6 km/s, 9.1 ps, 5.0%; branch 2 at q = (0, 0, 1/7), ×2, 18 cm⁻¹, 2.5 km/s, 16 ps, 4.4%; branch 4 at q = (1/5, 0, 0), ×2, 36 cm⁻¹, 4.6 km/s, 2.8 ps, 2.9%; branch 2 at q = (1/5, 1/9, 1/7), ×8, 31 cm⁻¹, 2.3 km/s, 1.8 ps, 1.4%; branch 2 at q = (1/5, 1/9, 0), ×4, 23 cm⁻¹, 2.2 km/s, 3.0 ps, 1.2%; branch 9 at q = (2/5, 0, 0), ×2, 71 cm⁻¹, 4.2 km/s, 2.0 ps, 1.1%; branch 2 at q = (0, 1/9, 0), ×2, 16 cm⁻¹, 2.2 km/s, 4.7 ps, 1.1%; branch 2 at q = (0, 1/9, 1/7), ×4, 25 cm⁻¹, 2.4 km/s, 2.2 ps, 0.9%. The modes nearest Γ also stand for the longer waves that the mesh misses, so their shares, and those of the lowest frequencies, depend on the mesh. The four-phonon rates are sampled at random, so the lifetime and share of a mode that is scattered mostly that way can be far off.", "It would be 32% higher without four-phonon scattering, the same with one isotope of each element, and the same by relaxation times, which treat every collision as resisting the flow. Tunnelling between modes gives 55% of it, or 0.40 W/(m K), which is left out of the shares of the heat above. Our own correction for the longest sound waves, which phono3py's mesh samples poorly, gives 4% of the conductivity. In grains of 100 nm, whose walls scatter every phonon, it is 0.70 W/(m K), or 97% as much. That includes 0.40 W/(m K) of tunnelling, which was calculated again with the walls' scattering added to the modes' widths. Of the heat in those grains, tunnelling aside, half is carried below 90 cm⁻¹ and nine tenths below 379, and the lowest three branches carry 25%. With tunnelling, the conductivity within such a grain is 0.66 W/(m K) along a, 0.80 along b and 0.65 along c. Tunnelling isn't calculated again for the mean values without four-phonon scattering and with one isotope of each element, but is held at 0.40 W/(m K).", "By the fitted force constants, the lowest optical mode at Γ is 24 cm⁻¹, with 80% of its kinetic energy on F (31% on F1 and 28% on F2) and 19% on Ba; and the lowest mode of the waves that double the cell, at q = (0, 0, 1/2), is 27 cm⁻¹, moving the atoms mostly along b, with 57% of its kinetic energy on Ba and 40% on F (18% on F2 and 16% on F3). Under 40 cm⁻¹ the fit can be off by tens of cm⁻¹, and can hide a weak instability. A mode can be low because its atoms are heavy, so these shares needn't show which atom is held most loosely.", "At 300 K its phonons are strongly damped. Heat then also shifts their frequencies, which is left out, and can change the value by a third or more. The widths and the four-phonon share may be too high, and the conductivity too low, since the crystal has stiff bonds, with phonons up to 949 cm⁻¹, and where such bonds swing, as in a molecular ion, this method can overstate four-phonon scattering.", "In its harmonic spectrum, by frozen waves, a mode at Γ or on the zone's boundary is too soft, beside the calculation's noise, to be sure of its frequency or that it's real."]}, "run_times": {"this_property": ["Drawing of randomly displaced supercells: 2 s on 4 vCPUs (AMD EPYC).", "r²SCAN single point, 62 runs: from 7 s (72 atoms, 4 k-points) to 26 s (120 atoms, 6 k-points) on 16 vCPUs (AMD EPYC), summing to 14 min.", "r²SCAN DFPT permittivity and Born charges with their ground state (24 atoms, 36 k-points, further k-points of its own for the field's response): 13 s on 16 vCPUs (AMD EPYC).", "phono3py and FourPhonon, phonon Boltzmann transport with three-phonon scattering and randomly sampled four-phonon processes, after a fit of force constants to given forces (24 atoms, 315 three-phonon q-points): 5.1 min on 16 vCPUs (Intel Xeon).", "Together these used 5.0 vCPU-hours."]}}